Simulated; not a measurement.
{"film": "amorphous InGaZnO₄ of low density (4.75 g/cm³)", "defect": "an oxygen vacancy", "method": "Plane-wave PAW DFT in VASP 6.6.1, with the potentials In_d, Ga_d_GW, Zn, O and H, at 450 eV, in a periodic amorphous cell of about 72 metal atoms, made self-consistent at the one k-point (¼, ¼, ¼). Each run begins with a rough one in PBEsol, which in a charged cell gives a BRMIX warning, as it starts from neutral atoms. Every run is a single point at a structure that r²SCAN relaxed in our DFT code, in a cell that a learned potential had quenched. A defect's structure is a minimum from a search about one site. It needn't be the lowest there, nor its charge the stable one. The cell has one defect for about 100 O, and a uniform background cancels any charge. Its O are matched to the perfect film's by the least movement, which also names any vacant site, and a distance from the defect is from the nearest of that site and its H. r²SCAN and LAK are meta-GGAs, and HSE06 is a screened hybrid. A shift is a core electron's binding energy, as XPS sees it, less its element's mean in the perfect cell. An initial-state shift has no hole, and is that of the depth of r²SCAN's 1s level, for the metals too. A shift with the hole comes from the cost in total energy of taking an electron from one atom's O 1s, In 3d, Ga 2p or Zn 2p shell and out of the cell, while the valence electrons relax, without spin, and the atoms and the other core electrons are held. That cost less the 1s level's depth is set against its mean over eight O, or two atoms of that metal, drawn at random from the perfect cell, and the difference is added to the initial-state shift. A defect's cell is aligned with the perfect one on the levels of the half of the atoms that lie furthest from the defect. The atoms described are any hydroxyl's O, the nearest metal to any H on metal and, where electrons are trapped, the nearby metal or pair of metals whose spheres gain most s electrons in r²SCAN. Beside an H, those must also match the metals that hold the electrons in our DFT code. If that leaves no O or no metal, the most changed one is added, which is that within 4 Å whose 1s level the defect moves most, up or down. In, Ga and Zn count as bonded to O within 2.65, 2.35 and 2.5 Å, and to H within 2.45, 2.2 and 2.25, and H to O within 1.3.", "film's_making": "The film is modelled by 8 cubic, periodic and stoichiometric cells of 168 atoms, with no surface and no hydrogen of their own. A learned potential cooled each from a melt, at 10 K/ps from 1,900 to 700 K, in a swollen box that it then released, which left it less dense, with wider voids. r²SCAN relaxed the cells to zero pressure, though a cube keeps a shear stress of about 1 GPa, and aged them: it put a vacancy (neutral, and +2) or a proton at each O, or a hydride beside each metal atom, relaxed, undid that and relaxed again, and kept any form that was over 0.04 eV lower with no O–O or metal–metal bond. A wider search can still find lower ones. A sputtered or ALD film isn't made so, and its structure may differ.", "known_errors": "An initial-state shift can have the wrong sign beside a defect: in our first 450 or so defects, r²SCAN's hole added 0.4 to 1.0 eV at a hydroxyl, and took 0.3 to 1.0 eV from a metal with trapped electrons, 0.2 ± 0.1 from a hydride's metal and 0.1 ± 0.2 from an O beside a vacancy. Beside a charged defect that was alone, with no free carriers, the shifts would be roughly 0.2 eV higher for each positive charge and lower for each negative one, which can be 100% of them, and that isn't added. The few drawn atoms leave the zero of the shifts with a hole unsure by about 0.04 eV, or 8% of a shift of 0.5 eV. In five defects' cells, a cutoff of 600 eV or four k-points moved r²SCAN's shifts by at most 0.01 eV, or 2% of their mean size. Between gases, such shifts were within about 5% of those of PySCF with all electrons, though each metal had only two or three gases. No larger cell was tried, and no second code has repeated a film.", "lab_check": "Against hydroxyls' measured O 1s shifts in eight crystalline hydroxides and oxyhydroxides, r²SCAN's were 14% (0.16 eV) off on average, mostly too small, which passes our bar of 25%. LAK's and HSE06's were 12% off. In amorphous InGaZnO₄, ZnGa₂O₄ and ZnAl₂O₄, seven separations of O 1s from a metal's line, less the same in that metal's own oxide, were 92% (0.23 eV) off in r²SCAN, which misses that bar, though the sources themselves scatter by 0.1 to 0.3 eV. The shifts of metal–metal bonds in GaSe and InSe had the right sign and were 33% too small, but are too few for a test. No shift at a vacancy or a hydride was checked.", "series": "XPS shifts: oxygen vacancies in amorphous InGaZnO₄ of low density (4.75 g/cm³)", "cell": {"name": "cell 6, site 102", "atoms_with_no_defect": "In24 Ga24 Zn24 O96", "side_Å": 13.84, "film's_density_g/cm³": 4.75}, "charge": "+2", "metals_about_the_vacant_site_in_the_perfect_film": "InGaZn", "atoms_within_4_Å_of_the_defect_or_described_below,_by_their_numbers_in_this_cell,_xyz_in_Å": "the vacant site: 0.00 0.00 0.00; Ga 40: 0.73 0.19 -1.96; O 80: 0.66 2.02 -1.21; O 122: 0.73 0.74 2.26; In 4: 0.57 2.30 0.88; Zn 54: 1.01 -1.21 1.99; O 139: 2.43 0.09 -0.91; O 154: 0.38 -1.64 -1.99; O 74: -1.24 0.54 -2.44; O 75: 1.56 -2.36 0.51; In 9: -1.46 2.46 -1.73; O 107: -0.66 -1.57 2.92; O 116: -1.18 3.18 0.27; Ga 34: 2.97 -1.63 -0.48; O 78: -1.84 -2.92 0.33; In 15: 0.06 -3.40 -0.73; In 12: -0.98 0.38 3.53; Zn 51: -2.30 -2.11 1.98; O 135: 2.59 2.44 1.25; O 73: 1.51 1.00 -3.47; O 134: -2.23 1.78 2.68", "about_this_form": ["A wider search in r²SCAN has since found a lower form at this site and charge."], "atoms": [{"line": "O 1s of atom 122", "is": "the most changed O within 4 Å", "neighbours_(and_how_many_O_each_metal_has)": "Zn at 1.98 Å (4 O), In at 2.10 Å (4 O), Zn at 2.11 Å (4 O), In at 2.17 Å (5 O)", "from_the_defect_Å": 2.49, "in_the_perfect_film": "Zn at 1.98 Å (4 O), Zn at 2.06 Å (5 O), In at 2.10 Å (5 O), In at 2.16 Å (5 O)", "moved_from_there_Å": 0.25, "initial-state_shift_in_r²SCAN_eV": 0.69, "of_which_the_change_from_the_perfect_film_eV": 0.88, "shift_with_the_hole_eV": {"r²SCAN": 0.52, "LAK": 0.52, "HSE06": 0.57}}, {"line": "In 3d of atom 4", "is": "the most changed metal within 4 Å", "neighbours": "O at 2.05, 2.06, 2.10 and 2.11 Å; nearest metal Zn at 3.07 Å", "from_the_defect_Å": 2.53, "in_the_perfect_film": "O at 2.09, 2.10, 2.13, 2.15 and 2.16 Å; nearest metal Zn at 3.09 Å", "moved_from_there_Å": 0.49, "initial-state_shift_in_r²SCAN_eV": 0.91, "of_which_the_change_from_the_perfect_film_eV": 1.18, "shift_with_the_hole_eV": {"r²SCAN": 0.81, "LAK": 0.78, "HSE06": 0.93}}], "other_atoms_within_4_Å": {"columns": "the atom (and its neighbours), its distance from the defect in Å, its initial-state shift in r²SCAN, and the change in that from the perfect film, in eV", "rows": ["Ga 40 (5 O, was 4 O) 2.10 0.23 0.47", "O 80 (In3Ga, was In3) 2.45 0.44 0.74", "Zn 54 (4 O, was 5 O) 2.53 0.23 0.51", "O 139 (InGa2, was InGaZn) 2.60 0.18 0.33", "O 154 (In2Ga, was In3Ga) 2.60 -0.16 0.09", "O 74 (In2Ga) 2.79 0.01 -0.07", "O 75 (In2GaZn) 2.87 0.33 0.14", "In 9 (5 O) 3.35 0.34 0.30", "O 107 (InZn3) 3.38 -0.01 0.22", "O 116 (In3) 3.41 0.69 0.42", "Ga 34 (4 O) 3.42 -0.01 -0.08", "O 78 (In2Zn2) 3.47 0.09 0.28", "In 15 (6 O) 3.48 -0.10 0.11", "In 12 (5 O) 3.69 0.00 0.23", "Zn 51 (4 O) 3.70 -0.15 0.20", "O 135 (In2Zn) 3.77 0.14 0.52", "O 73 (InGaZn2) 3.91 0.30 0.27", "O 134 (In2Ga) 3.92 -0.12 0.12"]}, "initial-state_shifts_in_r²SCAN_of_the_cell's_95_O": {"mean_change_from_the_perfect_film_of_the_12_within_4_Å_eV": 0.33, "greatest_eV": {"here": 0.99, "at_the_same_sites_in_the_perfect_film": 1.05}, "number_over_+0.8_eV": {"here": 4, "at_the_same_sites_in_the_perfect_film": 2}}, "rough_addition_to_the_shifts_beside_the_defect_if_it_were_alone,_with_no_background_or_free_carriers,_as_a_point_charge_in_the_film's_calculated_static_permittivity_eV": 0.6, "mean_seconds_for_one_hole_on_16_vCPUs,_with_the_last_two_starting_from_r²SCAN's_orbitals": {"the start in PBEsol": 230, "r²SCAN": 366, "LAK": 410, "HSE06": 2158}, "run_times": ["r²SCAN ground state, with core levels and field gradients, in VASP, 2 runs (167 to 168 atoms): 752 to 1,453 s each on 16 vCPUs (Intel Xeon).", "single points with a core hole in r²SCAN, then LAK, then HSE06, in VASP, 2 runs (167 atoms): 2,969 to 3,364 s each on 16 vCPUs (AMD EPYC, Intel Xeon).", "LAK ground state, with core levels and field gradients, in VASP (167 atoms): 772 s on 16 vCPUs (Intel Xeon).", "HSE06 ground state, with core levels and field gradients, in VASP (167 atoms): 2,601 s on 16 vCPUs (AMD EPYC)."]}